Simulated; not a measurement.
{"formula": "Sc3AgS", "space_group": "Pnma", "property": "relaxed structure and formation energy", "method": {"name": "r²SCAN", "program": "dft", "known_error": "On compounds other than oxides and halides in our tests, it missed measured formation enthalpies by 0.06 eV per atom and volumes by 1.6% on average. Its competing phases and elements may have used any of our builds. Put on one zero, their energies agreed within 0.13 meV per atom in nine of ten, but about one magnetic run in fifty ended in another state."}, "notes": ["The hull is built from a list of measured and predicted phases of these elements, in the same method. Most of those were relaxed by a learned potential and then loosely by DFT, which in a few left the potential's cell as it was.", "In our tests the cohesive energies of 22 transition metals missed by 0.4 eV per atom on average, and a compound carries its elements' errors in proportion.", "The states at the Fermi level are averaged over about 0.1 eV.", "A label such as Sc1 counts that element's sites, in the structure's order.", "The formation energy is relative to hcp Sc (ferromagnetic in r²SCAN, unlike the real metal; the moments lower that metal by about 40 meV per Sc atom), fcc Ag and orthorhombic S₈.", "Our list of phases has no other structure of this formula, so none was compared."], "structure": {"cell": {"a": 8.381, "b": 3.574, "c": 13.711}, "sites": [["Sc", "4c", 0.0221, 0.25, 0.1093], ["Sc", "4c", 0.1623, 0.25, 0.5346], ["Sc", "4c", 0.3069, 0.25, 0.784], ["Ag", "4c", 0.4199, 0.25, 0.1841], ["S", "4c", 0.1723, 0.25, 0.9486]], "relaxed_in": "r²SCAN", "before_relaxation": {"source": "a calculated one from the Alexandria database", "space_group": "Pnma", "cell": {"a": 8.382, "b": 3.583, "c": 13.769}, "sites": [["Sc", "4c", 0.0238, 0.25, 0.1088], ["Sc", "4c", 0.162, 0.25, 0.5318], ["Sc", "4c", 0.3061, 0.25, 0.7843], ["Ag", "4c", 0.4197, 0.25, 0.1831], ["S", "4c", 0.1713, 0.25, 0.9477]]}}, "values": {"formation_energy_eV_per_atom": -0.946, "energy_above_hull_meV_per_atom": 27, "cohesive_energy_eV_per_atom": 4.53, "band_gap_eV": 0.0, "states_at_fermi_level_per_eV_per_atom": 0.58, "unenhanced_sommerfeld_coefficient_mJ_per_K2_per_mol_of_atoms": 1.37, "density_g_per_cm3": 4.44, "volume_Å3_per_atom": 20.54, "magnetic_order": "none", "dimensions_of_bonding": 3, "is_polar": false, "nearest_neighbours_Å": {"Sc–S": 2.52, "Sc–Ag": 2.8}, "neighbours": {"Sc1": "3 S at 2.54 Å, 2 Ag at 2.96 and 3.49 Å and 11 Sc at 3.32 to 3.60 Å", "Sc2": "2 S at 2.55 Å, 3 Ag (2 at 2.80 and 1 at 3.62 Å) and 8 Sc at 3.35 to 3.63 Å", "Sc3": "1 S at 2.52 Å, 4 Ag (2 at 2.94 and 2 at 2.95 Å) and 7 Sc at 3.32 to 3.63 Å", "Ag": "9 Sc (7 at 2.80 to 2.96 and 2 at 3.49 to 3.62 Å) and 2 Ag at 3.57 Å", "S": "6 Sc (1 at 2.52, 3 at 2.54 and 2 at 2.55 Å) [SSc₆ octahedron, angles 82 to 100°]"}, "lowest_mixture_of_other_formulas": [{"formula": "AgSc6S4", "space_group": "Cmcm", "share_of_atoms": 0.55, "formation_energy_eV_per_atom": -1.61, "structure_is_by_analogy": true}, {"formula": "Sc2Ag", "space_group": "Fd-3m", "share_of_atoms": 0.45, "formation_energy_eV_per_atom": -0.195, "structure_is_from": "Alexandria"}], "energy_above_that_mixture_meV_per_atom": 27}, "notes_on_the_results": {"notes": ["DFT reaches this structure both by itself and after a learned potential has taken the relaxation's first steps. No distortion of lower symmetry was looked for, except any that an order of spins or orbitals brings, so the crystal may be unstable against one.", "Through its 3 S, Sc1 shares edges with 3 Sc, and corners with 9 Sc (Sc–S–Sc 82 to 177°). Through its 2 S, Sc2 shares an edge with 1 Sc, and corners with 8 Sc (Sc–S–Sc 82 to 170°). Through its 1 S, Sc3 shares corners with 5 Sc (Sc–S–Sc 90 to 177°). That count leaves out Ag.", "No lower state came from starting with parallel or opposed spins."]}, "run_times": {"relaxation_and_ground_state": ["The learned potential PET-MAD, first guess at the structure, which DFT may not use (20 atoms): 11 s on 4 vCPUs (AMD EPYC).", "r²SCAN single point, 13 runs (20 atoms): from 9 s (84 k-points, light settings) to 2.4 min (84 k-points, spin-polarised, light settings) on 4 vCPUs, summing to 14 min.", "r²SCAN relaxation, 2 runs (20 atoms): 29 s (32 k-points, 4 steps) and 75 s (96 k-points, 6 steps) on 4 vCPUs (Intel Xeon 6975P-C).", "r²SCAN single point with band energies (20 atoms, 165 k-points, bands at 126 k-points): 22 s on 16 vCPUs (AMD EPYC).", "Together these used 71 vCPU-minutes."]}}